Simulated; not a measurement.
{"formula": "CoCrO3", "space_group": "R-3", "property": "band gap and magnetic moments under pressure", "method": {"name": "r²SCAN+U (U = 2.3 eV on Co and 1 eV on Cr), from cells of slightly less and more volume with the shape and atoms relaxed, at 0 K", "program": "dft", "known_error": "In our tests of r²SCAN on nine mostly stiff crystals without moments, the gap's dE/d ln V was on average 1.0 eV from the measured one and its dE/dP 7 meV per GPa, though a soft crystal's error per GPa can be many times that, and those tests say nothing of a magnet's slopes."}, "notes": ["The remaining notes are on the crystal's structure and ground state.", "In our tests on oxides, the gap in r²SCAN with a U missed measured ones by 0.5 eV on average, and was about as often too wide as too narrow.", "r²SCAN+U can choose the wrong magnetic order, or give one to a crystal that really has none."], "caution": "Some of these results are doubtful; see the notes after them.", "values": {"gap_slope_with_pressure_meV_per_GPa": 0.9, "gap_slope_with_log_volume_eV": -0.22, "least_direct_gap_slope_with_log_volume_eV": 0.26, "log_moment_slope_with_log_volume": 1.65, "hydrostatic_bulk_modulus_GPa": 233}, "structure": {"cell": {"a": 4.857, "c": 13.378}, "sites": [["Co", "6c", 0, 0, 0.1559], ["Cr", "6c", 0, 0, 0.3501], ["O", "18f", 0.007, 0.3087, 0.7523]], "relaxed_in": "r²SCAN+U (U = 2.3 eV on Co and 1 eV on Cr)", "starting_structure": "a calculated one from the Open Quantum Materials Database"}, "ground_state": {"method": "r²SCAN+U", "program": "dft", "energy_above_hull_meV_per_atom": 61, "band_gap_eV": 2.37, "magnetic_order": "antiferromagnetic"}, "notes_on_the_results": {"notes": ["With 2% less and more volume (steps of 0.02 in ln V), and the shape and atoms relaxed, in the same magnetic order, the pressure changes by +4.90 and −4.41 GPa, which is a bulk modulus of 233 GPa. Each 1% of volume changes a by 0.33% and c by 0.34%.", "The r²SCAN+U gap changes by +4 meV when squeezed and by −5 meV when stretched, so dE/d ln V is −0.22 eV and dE/dP is 0.9 meV per GPa.", "The least direct gap changes by −6 meV when squeezed and by +4 meV when stretched, so its dE/d ln V is 0.26 eV and its dE/dP is −1.1 meV per GPa.", "The integral of the spin density's size, which is 0.69 μB per atom, changes by −3.29% when squeezed and by +3.30% when stretched, so d ln m/d ln V is 1.65.", "A slope of under 1 eV in the volume is within the method's error, so even its sign is unsure."]}, "run_times": {"this_property": ["r²SCAN+U relaxation in a fixed cell, 5 runs (10 atoms, 432 k-points, spin-polarised): from 13 s (1 step) to 32 s (4 steps) on 16 vCPUs (AMD EPYC), summing to 1.7 min.", "r²SCAN+U single point with band energies, 3 runs (10 atoms, 432 k-points, bands at 43 k-points, spin-polarised): 13 to 15 s each on 16 vCPUs (AMD EPYC), summing to 42 s.", "Together these used 38 vCPU-minutes."]}}